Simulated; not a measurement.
{"formula": "Sr7Mn4O15", "space_group": "P2_1/c", "property": "effective masses", "method": {"name": "r²SCAN+U without spin–orbit coupling or phonons, as the bare bands' conductivity masses, averaged over each edge's carriers at 300 K", "program": "The DFT code and BoltzTraP2 26.3.1"}, "notes": ["A carrier's mass is the harmonic mean over directions.", "The distance to the next band is the least at one k-point, among the states within 0.1 eV of the edge.", "The moments are held in their order, which a real crystal may have lost at 300 K. Another order, even of nearly the same energy, can halve or double a heavy mass.", "Values are capped at 50 mₑ. A heavier mass is only rough, and the interpolation's noise can make it far too light.", "These masses can depend strongly on the U, and with the same U two codes differed by a quarter in one of our tests. Real carriers in such a crystal may hop as small polarons, which are left out.", "Coordinates of k are in the reciprocal axes of the conventional cell.", "The remaining notes are on the crystal's structure and ground state.", "In our tests on oxides, the gap in r²SCAN with a U missed measured ones by 0.5 eV on average, and was about as often too wide as too narrow.", "r²SCAN+U can choose the wrong magnetic order, or give one to a crystal that really has none."], "caution": "Some of these results are doubtful; see the notes after them.", "values": {"electron_mass_mₑ": 6.3, "electron_masses_by_direction_mₑ": {"along c": 2.8, "along b": 8.2, "along a": "over 50"}, "electron_density_of_states_mass_mₑ": 7.6, "effective_density_of_conduction_states_at_300_K_per_cm3": 5.3e+20, "conduction_bottom_at": "Γ", "distance_to_the_next_conduction_band_of_its_spin_eV": 0.02, "hole_mass_mₑ": 23, "hole_masses_by_direction_mₑ": {"at 17° from a": 17, "at 17° from the normal to the ab plane": 24, "along b": 33}, "hole_density_of_states_mass_mₑ": 18, "effective_density_of_valence_states_at_300_K_per_cm3": 1.9e+21, "valence_top_at": "zone-boundary point k = (0.5, 0, 0)", "distance_to_the_next_valence_band_of_its_spin_eV": 0.0}, "structure": {"cell": {"a": 6.821, "b": 9.629, "c": 10.378, "beta": 91.85}, "sites": [["Sr", "2a", 0, 0, 0], ["Sr", "4e", 0.1493, 0.1497, 0.303], ["Sr", "4e", 0.3223, 0.0026, 0.6677], ["Sr", "4e", 0.4982, 0.6859, 0.4655], ["Mn", "4e", 0.0758, 0.666, 0.9259], ["Mn", "4e", 0.2784, 0.6693, 0.7212], ["O", "2c", 0, 0, 0.5], ["O", "4e", 0.007, 0.6008, 0.7537], ["O", "4e", 0.1629, 0.245, 0.5479], ["O", "4e", 0.1784, 0.6754, 0.3377], ["O", "4e", 0.1831, 0.7246, 0.083], ["O", "4e", 0.3372, 0.5818, 0.8842], ["O", "4e", 0.3396, 0.5185, 0.6237], ["O", "4e", 0.476, 0.2473, 0.7879]], "relaxed_in": "r²SCAN+U (U = 1.7 eV on Mn)", "starting_structure": "a calculated one from the Materials Project"}, "ground_state": {"method": "r²SCAN+U", "program": "dft", "energy_above_hull_meV_per_atom": 0, "magnetic_order": "antiferromagnetic"}, "notes_on_the_results": {"notes": ["The conduction band comes within 0.02 eV of its bottom at the zone-boundary point k = (0.5, 0, 0) too.", "Electrons, whose edge lies at Γ: 2.84 mₑ along c, 8.18 along b and 240 along a, with a harmonic mean of 6.26. Their band comes within 0.02 eV of that edge at the zone-boundary point k = (0.5, 0, 0), where the gap counts as direct. Their density-of-states mass, with all bands and valleys, is 7.60 mₑ. At the edge's own wavevector, the next band of its spin lies 0.14 eV higher. Among the states within 0.1 eV of the edge, that vertical distance falls to about 0.02 eV."], "on_the_method": {"known_error": "We have no test on magnets or on bands as narrow as its electrons' and holes', whose masses depend strongly on the functional and the U, and whose real carriers often hop as small polarons."}}, "run_times": {"this_property": ["r²SCAN+U single point with band energies, 8 runs (52 atoms, 60 k-points, spin-polarised): from 1.8 min (bands at 2 k-points) to 8.9 min (bands at 160 k-points) on 16 vCPUs (AMD EPYC), summing to 50 min.", "BoltzTraP2, band interpolation and Boltzmann transport (52 atoms, 52 bands, 392 irreducible k-points): 7 s on 4 vCPUs (AMD EPYC).", "Together these used 13 vCPU-hours."]}}